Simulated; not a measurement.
{"formula": "CaIrGe2", "space_group": "Cmcm", "property": "plasma frequency and Fermi velocity", "method": {"name": "r²SCAN", "program": "The DFT code and BoltzTraP2 26.3.1", "known_error": "In our tests on 28 metals, its plasma frequencies missed the measured ones by 13% in the median and were mostly too high, most of all in the magnets Fe and FeSn, at 1.7 and 2.6 times the measured."}, "notes": ["BoltzTraP2 interpolated the bands from 1567 irreducible k-points. The sums over the Fermi surface are at 300 K, without spin–orbit coupling. The plasma frequency is Drude's, unscreened. All electrons are taken to have one mean free path λ, which isn't calculated. Correlations that make electrons heavier are left out."], "caution": "The crystal's structure or ground state is in some doubt; see the notes after the results.", "structure": {"cell": {"a": 4.074, "b": 10.708, "c": 6.98}, "sites": [["Ca", "4c", 0, 0.0665, 0.25], ["Ir", "4c", 0, 0.7896, 0.25], ["Ge", "8f", 0, 0.3472, 0.0483]], "relaxed_in": "r²SCAN", "starting_structure": "a guess, made by putting other elements into another crystal's structure, and relaxing or resizing it with learned potentials"}, "values": {"plasma_frequency_eV": 4.5, "rms_fermi_velocity_1e5_m_per_s": 6.02, "resistivity_times_mean_free_path_1e-16_ohm_m2": 15.3, "lowest_plasma_frequency_eV": 3.48, "highest_plasma_frequency_eV": 5.3, "resistivity_times_mean_free_path_along_best_axis_1e-16_ohm_m2": 11.8, "resistivity_times_mean_free_path_along_worst_axis_1e-16_ohm_m2": 25.0}, "ground_state": {"method": "r²SCAN", "program": "dft", "energy_above_hull_meV_per_atom": 53, "magnetic_order": "none"}, "notes_on_the_results": {"notes": ["The plasma frequency is 5.30 eV along a, 4.54 along c and 3.48 along b, with a root mean square of 4.50. On their own k-mesh, these sums have 0.41 states per eV and atom at the Fermi level.", "The resistivity times λ is 11.8 × 10⁻¹⁶ Ω m² along a, 14.2 along c and 25.0 along b, with a harmonic mean of 15.3.", "The remaining notes are on the crystal's structure and ground state.", "Another structure of this formula, one from OQMD in space group Immm, lies 29 meV per atom below the crystal."]}, "run_times": {"this_property": ["r²SCAN single point with band energies (8 atoms, 300 k-points, bands at 102 k-points): 50 s on 4 vCPUs (Intel Xeon).", "r²SCAN single point with band energies, 6 runs (8 atoms, 300 k-points): from 11 s (bands at 228 k-points) to 23 s (bands at 1,567 k-points) on 16 vCPUs, summing to 95 s.", "BoltzTraP2, band interpolation and Boltzmann transport, 4 runs (8 atoms, 5 bands): from 5 s (102 irreducible k-points) to 14 s (1,567 irreducible k-points) on 4 vCPUs (AMD EPYC), summing to 30 s.", "Together these used 31 vCPU-minutes."]}}